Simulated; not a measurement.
{"formula": "Mg14NiCrO16", "space_group": "Pmmm", "property": "band gap", "method": {"name": "HSE06, without phonons or spin–orbit coupling", "program": "dft", "known_error": "In our tests on 44 magnetic insulators of 3d metals, HSE06 missed the measured gap, mostly an edge of absorption, by 0.7 eV on average, and was usually too wide."}, "notes": ["The remaining notes are on the crystal's structure and ground state.", "r²SCAN+U can choose the wrong magnetic order, or give one to a crystal that really has none."], "caution": "The crystal's structure or ground state is in some doubt; see the notes after the results.", "structure": {"cell": {"a": 4.198, "b": 8.378, "c": 8.522}, "sites": [["Mg", "1a", 0, 0, 0], ["Mg", "1c", 0, 0, 0.5], ["Mg", "2o", 0.5, 0.2513, 0], ["Mg", "2p", 0.5, 0.2497, 0.5], ["Mg", "2s", 0.5, 0, 0.2494], ["Mg", "2t", 0.5, 0.5, 0.2446], ["Mg", "4u", 0, 0.2517, 0.2466], ["Ni", "1e", 0, 0.5, 0], ["Cr", "1g", 0, 0.5, 0.5], ["O", "1b", 0.5, 0, 0], ["O", "1d", 0.5, 0, 0.5], ["O", "1f", 0.5, 0.5, 0], ["O", "1h", 0.5, 0.5, 0.5], ["O", "2m", 0, 0.2454, 0], ["O", "2n", 0, 0.2519, 0.5], ["O", "2q", 0, 0, 0.2516], ["O", "2r", 0, 0.5, 0.2402], ["O", "4v", 0.5, 0.2505, 0.2505]], "relaxed_in": "r²SCAN+U (U = 2.4 eV on Ni and 1 eV on Cr)", "starting_structure": "a calculated one from the Materials Project"}, "values": {"band_gap_eV": 2.5, "gap_type": null, "least_direct_gap_eV": null, "sizes_of_the_largest_moments_within_atomic_spheres_μB": {"Cr": 3.13, "Ni": 1.64}}, "ground_state": {"method": "r²SCAN+U", "program": "dft", "energy_above_hull_meV_per_atom": 56, "band_gap_eV": 1.16, "magnetic_order": "antiferromagnetic"}, "notes_on_the_results": {"notes": ["Whether the gap is direct is left open, since the calculated cell, of 64 atoms, is nearly 32 copies of a smaller one, whose bands it folds together.", "The remaining notes are on the crystal's structure and ground state.", "The lowest calculated mixture of competing phases rests on the fitted energy of Ni, with which that metal's compounds are usually off by 0.1 eV for each of its atoms, and seldom by over 0.3. Alloys and other metal-rich compounds of Ni are left out in r²SCAN+U, and one of them might lower the mixture."]}, "run_times": {"this_property": ["HSE06 single point with band energies (64 atoms, 8 k-points, bands at 4 k-points, spin-polarised): 35 s on 32 vCPUs (AMD EPYC)."]}}